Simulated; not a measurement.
{"material": "AlN with Sr on 25% of the cation sites and Ge on 25% of the cation sites, stress-free", "series": ["AlN with 12 X on cation sites and 12 Ge on cation sites, in a cell of 48 formula units, stress-free: the element X changes", "AlN with 12 Sr on cation sites and 12 X on cation sites, in a cell of 48 formula units, stress-free: the element X changes", "AlN with n Sr on cation sites and n Ge on cation sites, in a cell of 48 formula units, stress-free: the number n changes"], "method": "Plane-wave PAW DFT in our DFT code, with static nuclei, in a neutral periodic cell of 48 formula units, Al24Sr12Ge12N48. Structures were searched with the learned potential PET-MAD, which also proposed the steps, and relaxed on r²SCAN+rVV10's forces at the k-point (¼, ¼, ¼). Values in r²SCAN, PBEsol and LDA are each relaxed again in that functional, on its own lattice, and HSE06's are single points on the r²SCAN+rVV10 structures. Energies, gaps and charges are taken on four k-points that include Γ, after a search for lower electronic states, which also tries spin in the main method, and in the others if the gap is narrow. A gap is between the last filled and the first empty level there, a defect's included. The smooth cutoff is centred at 570 eV, or 510 eV in HSE06. The cell's size and c/a are free, and it keeps its hexagonal shape. The cations are in one fixed quasi-random arrangement. Coordinations are Hoppe's effective ones, with their weighted bond lengths. The dopants' and vacancies' sites aren't searched again in the reversed state, so it can differ in energy.", "known_errors": ["The checks against measurements give mean differences, for r²SCAN+rVV10 unless another method is named. Our marks were set beforehand. A value's is in brackets, and changes between compositions or stresses have to be within 50% of their size, with 80% going the right way.", "The polarisation, against the remanent one of AlScN, AlBN, AlYN, AlGdN, GaScN and ZnMgO films: 7% off on 15 values (mark 10%); the changes are 37% off; 6 of 6 go the right way. This met our marks.", "The steepest slope of a uniform reversal's energy against its polarisation, in stress-free cells, against alloy films' coercive fields: 4.0 times as large on 9 values (mark 50%). This missed our marks. In clamped AlScN it's 6 times. Films switch by nuclei and moving walls.", "That slope's relative changes, against those of coercive fields: the changes are 39% off; 12 of 14 go the right way. This met our marks.", "Barriers have no measured values. Other dopants weren't checked, nor the effects of vacancies.", "VASP's r²SCAN+rVV10 differs by 1% on 6 barriers (of 228 meV per formula unit on average).", "In undoped crystals, on 24 barriers (of 409 meV per formula unit on average), the differences from the RPA are 3% for r²SCAN+rVV10, 4% for r²SCAN, 8% for PBEsol, 4% for LDA and 2% for HSE06.", "The free path is searched twice, the second time harder, and the lower sound one is kept. ", "Our DFT code warns that the Berry phases' mesh is coarse, but 2×2×4 k-points changed 7 polarisations by 0.2% at most.", "Another quasi-random arrangement of the dopants changed 12 uniform barriers by 4% on average, and 19 meV per formula unit at most."], "starting_state": {"r²SCAN+rVV10": {"a_A": 3.341, "c_A": 5.255, "c_over_a": 1.573, "mean_u": 0.3877, "least_and_most_buckling_of_a_column_A": [0.03, 0.89], "volume_per_cation_site_A3": 25.41, "by_element": {"Al": {"coordination": 3.8, "bond_A": 1.91, "bader_charge_e": 2.48}, "Sr": {"coordination": 4.3, "bond_A": 2.452, "bader_charge_e": 1.44}, "Ge": {"coordination": 3.7, "bond_A": 1.879, "bader_charge_e": 1.98}, "N": {"coordination": 3.0, "bond_A": 1.905, "bader_charge_e": -2.1}}}, "gap_eV": {"r²SCAN+rVV10": 1.2, "HSE06": 1.99}}, "uniform_reversal": {"by the layered hexagonal structure": {"motion": "Each buckled layer flattens, and buckles the other way.", "no_band_to_a_reversed_state": "In r²SCAN+rVV10 the reversed state had 1 of its 24 columns turn back. It ended with a mean buckling of 0.56 Å the reversed way, 2 columns flat, and its atoms 0.34 Å rms sideways from their sites."}}, "run_times": ["one route's r²SCAN+rVV10 relaxations and elastic bands in our DFT code, with starts and steps from PET-MAD (96 atoms): 1,356 s on 8 vCPUs (AMD EPYC 9755).", "r²SCAN+rVV10 single points in our DFT code, with a search for lower electronic states and Bader charges (96 atoms): 432 s on 8 vCPUs (AMD EPYC 9755).", "the phases, bands and saddle relaxed again in r²SCAN, in our DFT code, with steps from PET-MAD (96 atoms): 88 s on 8 vCPUs (AMD EPYC 9755).", "r²SCAN single points in our DFT code, with a search for lower electronic states (96 atoms): 47 s on 8 vCPUs (AMD EPYC 9755).", "the phases, bands and saddle relaxed again in PBEsol, in our DFT code, with steps from PET-MAD (96 atoms): 122 s on 8 vCPUs (AMD EPYC 9755).", "PBEsol single points in our DFT code, with a search for lower electronic states (96 atoms): 17 s on 8 vCPUs (AMD EPYC 9755).", "the phases, bands and saddle relaxed again in LDA, in our DFT code, with steps from PET-MAD (96 atoms): 93 s on 8 vCPUs (AMD EPYC 9755).", "LDA single points in our DFT code, with a search for lower electronic states (96 atoms): 30 s on 8 vCPUs (AMD EPYC 9755).", "HSE06 single points in our DFT code, with a search for lower electronic states (96 atoms): 46 s on one H100."]}